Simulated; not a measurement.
{"material": "amorphous Zn₇₃Mg₂₀In₇ oxide", "family": "amorphous oxide semiconductors", "design": {"base": "Zn", "second": "In", "second_percent": 7, "third": "Mg", "third_percent": 20, "fourth": null, "fourth_percent": 0}, "nominal_atomic_percent": {"In": 3.44, "Mg": 9.83, "O": 50.86, "Zn": 35.87}, "method": "One cell of this glass, which learned potentials quenched from the melt and DFT then relaxed. One cell's values scatter about the glass's. Springs kept the hot anions from pairing. So fast a quench leaves more disorder than a real glass has, and the composition may really crystallise or unmix. VASP then calculated the cells in r²SCAN+rVV10 at one k-point, without spin. A cell counts as relaxed if no force is over 0.15 eV/Å. A learned potential proposes how the ions follow a strain or a field, and directions in which it slides are pinned. That can leave one cell's modulus a fifth too high. The moduli are Voigt's averages, an upper bound. Neighbours are counted within 1.32 times the cation's usual distance to its three nearest anions, and their means are over the cations. The mean bond length averages each kind of bond's median. The formation energy is from the elements' crystals and molecules, whose runs had their own cutoff and k-meshes, with no correction. The electrons' responses are plain r²SCAN's. ε∞ is from our DFT code, by perturbation theory on a 3×3×3 mesh, with the cells as VASP had relaxed them. The ions' part of κ is VASP's, with Born charges from a finite field at one k-point. The spectrum is VASP's, of independent electrons on a 3×3×3 mesh, with the empty bands raised by HSE06's shift. Tauc's line is fitted where α is 30,000 to 200,000 per cm, and no gap is given where it ends well below the cells' lowest transitions. The index is at 633 nm, from our DFT code's ε∞, with that spectrum's dispersion.", "check_against_measurements": {"summary": "Against measurements on dense films and bulk glasses of oxides and oxynitrides, this method's mean error, and its root-mean-square error in a change, were: density 1% low and 5% (45 cases); Young's modulus 18% low and 21% (29 cases); index 1% high and 3% (34 cases); dielectric constant κ 3% low and 37% (76 cases); Tauc gap 13% low and 23% (31 cases, and 1 with no value). Over amorphous materials of all sorts, they were 1% high and 2% for 50 bond lengths, and 1% high and 13% for 53 coordination numbers. No formation energy or thermal conductivity was compared. Those cases had ε∞ from VASP's finite field at one k-point, so the index and κ with our DFT code's ε∞ haven't been compared with measurements.", "properties": {"density": {"bar": "met", "least_change_taken_as_resolved": "12%"}, "Young's modulus": {"bar": "missed, with an error in a change of 21% (23% among films), against a bar of 11% and 64% for predicting no change", "least_change_taken_as_resolved": "26%"}, "refractive index": {"bar": "missed, with an error in a change of 4.1% among films, against a bar of 3.5% and 19% for predicting no change", "least_change_taken_as_resolved": "7%"}, "dielectric constant κ": {"bar": "missed, with an error in a change of 37% (45% among films), against a bar of 15% and 90% for predicting no change", "least_change_taken_as_resolved": "57%"}, "mean bond length": {"bar": "missed, with an error in a change of 2.7% among films, against a bar of 2% and 22% for predicting no change", "least_change_taken_as_resolved": "4%"}, "mean coordination number": {"bar": "missed, with an error in a change of 13% (15% among films), against a bar of 10% and 69% for predicting no change", "least_change_taken_as_resolved": "17%"}}}, "atoms_in_the_cell": {"In": 4, "Mg": 9, "O": 50, "Zn": 35}, "density_g_per_cm3": 5.145, "youngs_modulus_gpa": 91.679, "mean_coordination": 4.167, "mean_bond_length_angstrom": 1.992, "formation_energy_ev_per_atom": -1.788, "static_dielectric_constant": 11.627, "refractive_index": 2.049, "bulk_modulus_gpa": 89.713, "shear_modulus_gpa": 34.474, "electronic_dielectric_constant": 3.959, "hse06_gap_between_levels_at_gamma_ev": 2.566, "failures": [], "structure_from_the_learned_potential": {"cubic_cell_side_angstrom": 10.715, "positions_angstrom": {"In": [[3.918, 1.732, 6.762], [8.526, 1.839, 1.214], [0.946, 9.066, 8.901], [4.307, 9.254, 2.154]], "Mg": [[3.077, 3.809, 3.884], [8.777, 6.971, 1.918], [10.613, 2.058, 3.454], [3.83, 0.437, 9.75], [5.076, 5.19, 9.055], [8.017, 1.935, 5.802], [9.318, 9.15, 0.178], [10.183, 10.351, 5.593], [0.281, 4.282, 1.19]], "O": [[1.618, 4.83, 5.529], [2.428, 7.992, 2.607], [2.984, 9.761, 8.577], [2.117, 7.641, 10.254], [7.186, 3.18, 2.294], [7.777, 1.165, 7.649], [7.478, 3.8, 5.35], [10.577, 2.341, 1.373], [2.151, 2.436, 7.545], [8.172, 2.993, 10.086], [4.46, 5.45, 3.508], [0.732, 4.346, 10.003], [7.727, 6.388, 3.507], [3.546, 0.107, 5.524], [6.356, 4.229, 7.922], [5.924, 4.992, 0.217], [4.823, 6.032, 6.404], [5.089, 8.433, 4.042], [2.647, 1.81, 10.568], [9.769, 4.273, 7.408], [10.579, 6.965, 4.695], [10.15, 8.322, 1.809], [0.711, 10.098, 4.131], [9.281, 5.237, 1.298], [4.116, 3.397, 5.611], [3.169, 4.903, 8.711], [7.929, 6.824, 6.777], [0.729, 10.095, 7.041], [10.047, 3.912, 3.944], [0.523, 9.996, 0.043], [0.447, 7.074, 8.062], [5.35, 7.131, 9.101], [1.791, 4.956, 2.353], [5.11, 1.353, 8.467], [6.143, 10.597, 2.386], [4.831, 7.269, 1.512], [9.399, 9.09, 8.906], [1.85, 2.253, 3.574], [8.723, 9.305, 4.748], [5.659, 9.189, 6.915], [2.438, 7.829, 5.716], [10.06, 1.643, 5.698], [4.812, 9.748, 0.013], [9.024, 0.797, 3.018], [7.649, 8.087, 0.694], [8.218, 0.126, 0.054], [6.45, 0.942, 4.938], [2.891, 10.699, 2.199], [10.485, 1.548, 9.063], [4.378, 2.803, 2.587]], "Zn": [[0.615, 1.335, 7.324], [8.018, 4.834, 7.025], [5.739, 4.41, 5.837], [8.984, 0.341, 8.932], [8.643, 7.373, 4.961], [7.77, 4.54, 0.467], [2.254, 3.254, 9.334], [7.495, 10.382, 3.752], [0.744, 1.19, 0.053], [9.916, 9.779, 2.958], [1.007, 6.554, 6.317], [1.55, 5.993, 9.398], [6.02, 7.354, 7.267], [5.349, 4.267, 1.905], [5.861, 1.75, 3.194], [1.365, 8.651, 1.168], [4.029, 7.031, 4.974], [2.868, 1.876, 1.796], [1.297, 8.252, 4.13], [2.336, 0.437, 4.008], [2.66, 9.489, 6.671], [6.646, 9.861, 0.601], [3.904, 8.311, 9.616], [10.662, 3.639, 5.843], [3.111, 4.704, 6.792], [0.565, 5.41, 3.766], [9.913, 3.441, 9.127], [6.175, 7.034, 0.131], [6.802, 2.565, 8.736], [6.344, 10.667, 7.687], [5.912, 6.834, 3.145], [8.193, 4.389, 3.581], [5.327, 9.969, 5.178], [9.261, 7.511, 7.901], [3.181, 6.275, 2.103]]}}, "structure_relaxed_by_dft": {"cubic_cell_side_angstrom": 10.673, "positions_angstrom": {"In": [[3.945, 1.726, 6.716], [8.49, 1.842, 1.212], [0.943, 9.028, 8.876], [4.281, 9.217, 2.147]], "Mg": [[3.057, 3.799, 3.862], [8.755, 6.945, 1.92], [10.563, 2.037, 3.461], [3.82, 0.438, 9.7], [5.062, 5.164, 9.018], [7.989, 1.927, 5.765], [9.277, 9.124, 0.189], [10.116, 10.301, 5.592], [0.287, 4.248, 1.202]], "O": [[1.622, 4.805, 5.492], [2.428, 7.943, 2.634], [2.971, 9.726, 8.542], [2.118, 7.622, 10.244], [7.146, 3.17, 2.281], [7.772, 1.156, 7.601], [7.463, 3.782, 5.322], [10.539, 2.321, 1.383], [2.176, 2.43, 7.496], [8.155, 2.986, 10.047], [4.444, 5.426, 3.496], [0.742, 4.32, 9.983], [7.695, 6.354, 3.484], [3.526, 0.101, 5.498], [6.332, 4.207, 7.885], [5.886, 4.971, 0.205], [4.796, 6.002, 6.357], [5.068, 8.39, 4.02], [2.656, 1.802, 10.526], [9.764, 4.288, 7.375], [10.515, 6.929, 4.692], [10.124, 8.29, 1.817], [0.683, 10.062, 4.133], [9.256, 5.222, 1.279], [4.114, 3.379, 5.561], [3.161, 4.895, 8.681], [7.884, 6.79, 6.753], [0.713, 10.044, 7.02], [10.022, 3.902, 3.906], [0.508, 9.962, 0.048], [0.438, 7.04, 8.06], [5.337, 7.1, 9.057], [1.803, 4.917, 2.332], [5.104, 1.344, 8.437], [6.088, 10.568, 2.381], [4.806, 7.241, 1.489], [9.349, 9.047, 8.883], [1.837, 2.243, 3.57], [8.662, 9.273, 4.734], [5.618, 9.154, 6.897], [2.411, 7.772, 5.713], [10.024, 1.638, 5.659], [4.783, 9.715, 0.019], [8.963, 0.805, 3.02], [7.623, 8.065, 0.722], [8.185, 0.138, 0.053], [6.397, 0.953, 4.941], [2.824, 10.625, 2.167], [10.472, 1.549, 9.016], [4.342, 2.794, 2.569]], "Zn": [[0.639, 1.333, 7.275], [7.995, 4.805, 7.001], [5.726, 4.407, 5.762], [8.976, 0.34, 8.886], [8.58, 7.343, 4.949], [7.733, 4.536, 0.458], [2.26, 3.24, 9.295], [7.439, 10.341, 3.733], [0.754, 1.192, 0.052], [9.866, 9.758, 2.942], [0.973, 6.5, 6.316], [1.552, 5.971, 9.393], [5.98, 7.32, 7.216], [5.322, 4.253, 1.895], [5.819, 1.761, 3.202], [1.381, 8.659, 1.202], [3.975, 6.977, 4.917], [2.834, 1.861, 1.796], [1.27, 8.22, 4.135], [2.315, 0.427, 3.999], [2.654, 9.439, 6.641], [6.612, 9.844, 0.582], [3.896, 8.274, 9.571], [10.634, 3.627, 5.806], [3.113, 4.679, 6.76], [0.581, 5.405, 3.742], [9.893, 3.44, 9.087], [6.165, 7.018, 0.116], [6.785, 2.545, 8.706], [6.341, 10.616, 7.664], [5.894, 6.807, 3.115], [8.172, 4.371, 3.558], [5.303, 9.919, 5.156], [9.214, 7.47, 7.877], [3.165, 6.245, 2.048]]}}, "run_times": ["r²SCAN response to a field in our DFT code, 4 runs (98 to 102 atoms): 27 to 33 s each on one H100."]}